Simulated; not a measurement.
{"formula": "Mg3Pt4Ga", "space_group": "I4/mmm", "property": "optical response and colour of a metal", "method": {"name": "r²SCAN", "program": "dft", "known_error": "In our tests on 21 metals, its reflectance near 633 nm missed the measured one by 4 percentage points in the median, but by 19 to 28 in copper, TiN and AuAl₂, and in an earlier test by 38 in VN."}, "notes": ["The spectrum is that of independent particles, without local fields or spin–orbit coupling. The free electrons' damping isn't calculated, but taken as 0.1 eV. The transitions between bands are smeared by 0.1 eV, and their lifetimes, which would smooth peaks and dips, are left out.", "A reflectance is a flat surface's at normal incidence, and the colour is that of its mirror reflection in daylight. They and ε are means over polarisations. The film is free-standing and has that mean ε, and the sunlight is AM1.5G. The sphere is far smaller than the wavelength, and a value for a range is a mean over photon energy.", "The lowest plasmon is taken as the first energy at which ε₁ rises through zero with an ε₂ under 2, or under 5 if that zero is sharp. The strongest peak of energy loss can lie far higher. Over 8 eV ε₁ often grazes zero, so the plasmon can be many eV wide, and another zero could have counted. Its energy hasn't been tested against measurement."], "structure": {"cell": {"a": 4.127, "c": 14.275}, "sites": [["Mg", "2a", 0, 0, 0], ["Mg", "4e", 0, 0, 0.2488], ["Pt", "8g", 0, 0.5, 0.1201], ["Ga", "2b", 0, 0, 0.5]], "relaxed_in": "r²SCAN", "starting_structure": "a calculated one from the Alexandria database"}, "values": {"unscreened_plasma_energy_of_free_electrons_eV": 6.58, "least_unscreened_plasma_energy_over_polarisations_eV": 5.97, "polarisation_of_plasmon_and_onset": "along c", "lowest_plasmon_eV": 17.72, "interband_onset_eV": null, "reflectance_percent": {"450 nm": 54, "550 nm": 55, "633 nm": 59, "650 nm": 59}, "permittivity_at_633_nm": {"ε1": -5.2, "ε2": 16}, "interband_ε2": {"0.5 eV": 22, "0.75 eV": 29, "1 eV": 25, "1.25 eV": 18, "1.5 eV": 16, "2 eV": 15, "3 eV": 13, "5 eV": 6.1}, "plasmonic_quality_−ε1/ε2_at_633_nm": 0.34, "colour_CIELAB": {"L*": 79, "a*": 2, "b*": 2, "C*": 3}, "sunlight_absorbed_by_an_opaque_piece_percent": 35, "daylight_through_a_10_nm_film_percent": 29, "width_of_hyperbolic_range_eV": 0.0, "absorption_of_a_small_sphere_in_water_um2_per_um3": {"400 to 700 nm": 18, "700 to 1350 nm": 5.5}, "mean_interband_ε2_from_800_to_2500_nm": 22}, "ground_state": {"method": "r²SCAN", "program": "dft", "energy_above_hull_meV_per_atom": 0, "magnetic_order": "none"}, "notes_on_the_results": {"notes": ["The free electrons' plasma energy is 6.58 eV (6.0 across c and 7.7 along c). The plasmon is given for light polarised along c, where the crystal conducts best. That polarisation's ε₁ first rises through zero at 4.93 eV, but with an ε₂ of 4.7 that is too damped to count as a plasmon. With such a loss a zero counts only if its width is under a fifth of its energy, and this one's width is 2.89 eV. The lowest zero that is sharp, or has little loss, is the plasmon at 17.72 eV.", "Up to 8 eV, the mean ε₂ of the transitions between bands has a local peak of 31 at 0.8 eV. For light polarised along c, the ε₂ of the transitions between bands is already over 1 at 0.3 eV, the lowest energy that is looked at, so no onset is given. A clear window, in which it stays under 1 just above the plasmon, is looked for only where the plasmon lies under 5 eV.", "At 633 nm, by axis, ε is −1.9 + 17i across c and −12 + 13i along c. Depending on the polarisation, it reflects 53% across c and 69% along c, a contrast of 16 points.", "The absorption of a small sphere of it in water has no strong, clear peak between 0.5 and 5 eV, but rises to 68 μm² per μm³ by 5 eV. The sphere's plasmon needs ε₁ near −3.5 and a small ε₂.", "From 4.93 eV to 5.76 eV, ε₁ is negative for one polarisation and positive for another, and that is the widest of several such stretches. But to count as hyperbolic it has to be larger in size than ε₂ in both, and no such range is 0.05 eV wide. Within that stretch it comes nearest at 5.20 eV, where ε is −0.78 + 6.4i across c and 0.80 + 5.2i along c."]}, "run_times": {"this_property": ["r²SCAN single point with independent-particle optics (8 atoms, 512 k-points, 117 bands, k·p interpolation between the k-points): 91 s on 4 vCPUs (AMD EPYC)."]}}